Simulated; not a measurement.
{"formula": "Dy2ZnS4", "space_group": "Pnma", "property": "point defect", "of": {"defect": "Zn on Dy's site", "site": ["Dy", "4a", 0, 0, 0]}, "method": {"name": "r²SCAN supercell at one k-point, searched from several starting structures in PBEsol, corrected for its size, and set against HSE06's band edges", "program": "VASP 6.6.1, with our DFT code for the band edges and the permittivity, and pydefect 0.10.1 for the correction", "known_error": "This sort of defect wasn't checked systematically, but donors' levels deeper than 0.1 eV were 0.4 eV from measured ones on average, and anion vacancies' 0.6 eV, and localised holes were up to 0.8 eV too deep; formation energies were 0.5 eV off for Schottky and Frenkel pairs, nearly all in halides, and a like calculation of neutral oxygen vacancies was 0.8 eV off."}, "notes": ["Aligned by the mean electrostatic potential, HSE06's valence-band top lies 0.38 eV below r²SCAN's, and its conduction-band bottom 0.19 eV above r²SCAN's, whose gap is 2.75 eV with the supercell's settings. The 4f electrons of Dy are held in the core, so any band edge, level or trapping that they would bring is left out. Unless it is said below, a deep level stays put while those edges move, so its depth changes by that edge's shift.", "This Zn has no valence electron left to give once the defect's charge is −1, so at +3 the further holes are on the host's atoms. Only the nearest neighbours are listed, so longer bonds may be left out. HSE06 often makes so wide a gap too narrow, by a few tenths of an eV or, in the widest, by over 2 eV, so levels may lie further from one edge or both than is given, and one just inside the true gap may be missed. The edges' error also passes into the formation energies of charged states, and of those with a shallow or localised carrier.", "The remaining notes are on the crystal's structure and ground state.", "Dy is calculated as trivalent, with its 4f electrons held in the core, so their moment and levels are left out. Its PAW file is pslibrary's, regenerated with an added f projector that was set by agreement with VASP.", "The gap in r²SCAN is usually too narrow, but the 4f levels that are left out, above all Pr's and Tb's, can really lie inside a wide gap, and make the real one narrower still."], "caution": "The crystal's structure or ground state is in some doubt; see the notes after the results.", "structure": {"cell": {"a": 13.49, "b": 7.879, "c": 6.301}, "sites": [["Dy", "4a", 0, 0, 0], ["Dy", "4c", 0.2336, 0.25, 0.4939], ["Zn", "4c", 0.4081, 0.25, 0.911], ["S", "4c", 0.069, 0.25, 0.7419], ["S", "4c", 0.4098, 0.25, 0.2731], ["S", "8d", 0.1681, 0.5154, 0.2454]], "relaxed_in": "r²SCAN", "starting_structure": "a calculated one from the Materials Project"}, "values": {"host_band_gap_eV": 3.32, "stable_charges": [3, 0, -1], "transition_levels": [{"charges": "+3/0", "above_valence_band_eV": 0.56, "below_conduction_band_eV": 2.77}, {"charges": "0/-1", "above_valence_band_eV": 0.68, "below_conduction_band_eV": 2.64, "kind": "hole localised at the defect"}], "formation_energy_with_fermi_level_at_valence_band_top_eV": {"+3": 0.23, "+2": 0.91, "+1": 1.56, "0": 1.89, "-1": 2.57}, "formation_energy_with_fermi_level_in_mid_gap_eV": 0.91, "growth_for_these_energies": {"favours_the_defect": "most", "chemical_potentials_from_elements_at_0_K_eV": {"Zn": -1.92, "Dy": -5.96}, "in_equilibrium_with": ["the phases into which the crystal would decompose, in its place", "solid ZnS from the Materials Project", "solid Dy₂S₃ (structure by analogy)", "solid Dy₆S₁₁ (structure by analogy)"]}, "opposite_growth": {"chemical_potentials_from_elements_at_0_K_eV": {"Zn": 0.0, "Dy": -3.08}, "in_equilibrium_with": ["the phases into which the crystal would decompose, in its place", "elemental Zn", "solid ZnS from the Materials Project", "solid Dy₂S₃ (structure by analogy)"], "adds_to_formation_energy_eV": 0.96}, "unpaired_electrons_outside_4f_shells": {"+3": 0, "0": 1, "-1": 0}, "capture_of_a_carrier": {"charge_before": 0, "captures": "electron", "zero_phonon_line_eV": 2.64, "relaxation_energy_eV": 0.64, "mean_phonon_energy_meV": 21, "huang_rhys_factor": 30.6, "classical_barrier_to_nonradiative_capture_eV": 1.57, "emission_peak_if_radiative_eV": 2.0, "emission_width_at_300_K_eV": 0.44}}, "ground_state": {"method": "r²SCAN", "program": "our DFT code", "energy_above_hull_meV_per_atom": 19, "magnetic_order_without_4f_moments": "none"}, "notes_on_the_results": {"notes": ["Charges from +3 to −1 were calculated, in a supercell of 56 atoms whose images lie 10.1 Å apart. There, at one mean-value k-point, away from Γ, VASP relaxed 19 defect structures with PBEsol, and then, with r²SCAN, the best at each charge that the defect held. A relaxation stops, often at its first step in the second functional, once it is predicted to gain under 4 meV more in the first or 8 meV in the second, and that gain is counted. One that runs out of steps may have up to 50 meV left. The size correction (after Kumagai and Oba) uses a static permittivity of 12.2 to 14.8 by axis. Of two sites it is on the one that is lowest at a charge of −1, by 0.23 eV in PBEsol. Its other charges were started only there, and on another site its levels may differ.", "The level (+3/0) takes more than one electron at once (negative U), and there the charge +2 lies 0.13 eV higher and +1 lies 0.22 eV higher. At the level (0/−1) the hole is localised on a single S (one with 2 Dy and 2 Zn neighbours). Its energy is taken from the orbital that it empties, in the distorted cell with that orbital filled, since r²SCAN would spread it out, and moves with the valence-band top from r²SCAN to HSE06.", "At a charge of −1, it has 6 S at 2.57 to 2.65 Å, where Dy had 6 S at 2.72 to 2.75 Å. At a charge of +3, it has 4 S at 2.26 to 2.40 Å, where Dy had 6 S at 2.72 to 2.75 Å (of which 2 S are now 3.44 to 3.49 Å away), and lies 1.1 Å off the site, and one S atom has moved 2.4 Å towards the defect's site, and two S have formed a bond of 2.06 Å. At a charge of 0 the defect has the localised hole. 66% of its orbital is on one S, with 6% on another S nearby. The first S's 2 bonds to Zn, of 2.35 to 2.63 Å, lengthen by between 0.01 and 0.93 Å, and its 2 bonds to Dy, of 2.73 to 2.76 Å, lengthen by 0.06 Å. The S moves 0.53 Å relative to those neighbours.", "At a charge of +1 it or the atoms near it can rearrange, but the best such structure that was found misses being stable by 0.22 eV where it comes nearest: it has 4 S at 2.33 to 2.37 Å, where Dy had 6 S at 2.72 to 2.75 Å (of which 2 S are now 3.48 to 3.66 Å away), and lies 0.7 Å off the site, and one S atom has moved 2.6 Å off its site, and two S have formed a bond of 2.10 Å.", "These energies put the crystal 19 meV per atom above its competing phases of other formulas, which is within the functional's error, so it is taken as level with them, which narrows the chemical potentials' range or fixes them.", "At a charge of 0 the defect can capture an electron from the conduction-band bottom, which frees 2.64 eV. The atoms then move, by 6.6 amu^½ Å in mass-weighted distance, and give 0.64 eV to phonons, so the emission peaks at 2.00 eV. Of that relaxation, 0.16 eV is the correction for the cell's size, mostly for the ions' polarisation beyond it. The motion and its forces are only those within the cell. By the forces that set off that motion, the phonons' mean energy is 21 meV, and so the Huang–Rhys factor is 31. That makes the band 0.27 eV wide at half its height in the cold, and 0.44 eV at 300 K. The two states' parabolas cross 1.6 eV up, which is the classical barrier to capture without light. Any error in HSE06's gap passes into these energies. Stiff modes rule the phonons' mean energy, so the Huang–Rhys factor is a lower bound. In our tests in GaN, this method's emission peaks were 0.15 to 0.9 eV too low.", "With the Fermi level less than 0.75 eV below the conduction-band bottom its energy is below zero, so it would form until it had pushed the Fermi level back.", "The remaining notes are on the crystal's structure and ground state.", "Learned potentials relaxed some other structures of this formula and put them higher, and DFT didn't calculate them, so one may still be lower."]}, "run_times": {"this_property": ["Our DFT code, r²SCAN single point (28 atoms, 18 k-points): 33 s on 4 vCPUs (Intel Xeon).", "Our DFT code, HSE06 single point (28 atoms, 18 k-points): 2.7 min on 32 vCPUs (Intel Xeon).", "Our DFT code, r²SCAN single point with band energies (28 atoms, 32 k-points, bands at 4 k-points): 10 s on 16 vCPUs (AMD EPYC).", "Our DFT code, r²SCAN DFPT Γ-point phonons, permittivity and Born charges with their ground state (28 atoms, 24 k-points, 192-point k-mesh for the field's response in a reduced basis): 13 min on 16 vCPUs (AMD EPYC).", "pydefect, finite-size charge corrections, 28 runs: 2 to 5 s each on 4 vCPUs (AMD EPYC), summing to 85 s.", "Its runs, timed or not, include those on the perfect crystal, and any on an element, but not those behind its hull of competing phases."]}}